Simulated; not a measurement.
{"material": "amorphous Si₉₅Zr₅ oxynitride with 95% N", "nominal_atomic_percent": {"N": 54.68, "O": 2.88, "Si": 40.32, "Zr": 2.12}, "how_its_cells_were_made": "The learned potential PET-MAD-S 1.6 cooled 6 melts of about 99 atoms (starting temperature 3600 to 4300 K) at 80 to 94 K/ps, with its pressure corrected to DFT's, to 45% of their starting temperature, and then to 300 K in a few ps. VASP, in r²SCAN+rVV10 without spin, then relaxed each glass's atoms and volume at 0 K. Springs kept the hot anions from pairing. So fast a quench leaves more disorder than a real glass has, and the composition may really crystallise or unmix.", "cell": "Number 4 of 6. One cell's values scatter about the glass's.", "atoms_in_the_cell": {"N": 54, "O": 3, "Si": 40, "Zr": 2}, "structure": {"method": "A learned potential's quench, last relaxed in r²SCAN+rVV10 by our DFT code.", "cubic_cell_side_angstrom": 10.334, "positions_angstrom": {"N": [[5.32, 6.78, 6.28], [7.28, 1.29, 2.26], [6.34, 9.52, 0.59], [5.06, 0.83, 9.24], [9.64, 2.47, 3.19], [2.78, 1.03, 3.71], [7.15, 6.5, 4.03], [2.13, 0.19, 7.63], [3.25, 9.16, 9.91], [0.69, 1.59, 5.53], [4.43, 9.64, 5.98], [9.89, 0.61, 1.52], [4.19, 7.8, 2.55], [9.6, 5.95, 2.1], [8.89, 8.31, 0.55], [0.3, 3.95, 6.33], [4.83, 5.56, 3.4], [5.42, 3.3, 7.7], [5.8, 3.06, 0.35], [8.62, 3.09, 0.58], [2.08, 5.63, 1.88], [7.2, 5.79, 9.38], [1.42, 9.31, 5.37], [2.87, 2.49, 6.39], [6.3, 4.2, 5.35], [3.05, 5.07, 6.98], [9.63, 5.11, 8.68], [7.84, 0.15, 8.7], [4.53, 6.56, 8.97], [1.65, 7.25, 3.77], [3.35, 3.13, 1.81], [6.52, 6.85, 1.28], [3.46, 3.27, 9.29], [2.32, 1.03, 10.27], [0.94, 3.31, 0.88], [7.03, 8.79, 2.87], [9.47, 10.3, 6.94], [7.16, 4.17, 2.59], [4.5, 5.43, 0.79], [1.59, 3.63, 3.93], [3.1, 7.93, 7.42], [4.5, 0.57, 1.68], [7.99, 5.97, 6.6], [9.07, 10.19, 4.22], [9.25, 4.86, 4.48], [0.62, 6.54, 6.23], [6.71, 1.34, 6.15], [6.88, 9.06, 5.61], [9.37, 7.72, 4.81], [5.68, 8.77, 8.3], [0.76, 2.55, 8.48], [8.31, 2.77, 7.34], [0.28, 9.58, 9.46], [1.05, 8.47, 1.7]], "O": [[5.03, 2.71, 3.61], [8.85, 7.83, 8.17], [5.49, 0.26, 3.78]], "Si": [[10.29, 0.04, 5.45], [4.28, 3.83, 0.6], [3.71, 3.53, 7.46], [5.84, 7.09, 2.91], [9.34, 6.16, 5.59], [3.96, 1.78, 2.76], [7.18, 2.83, 1.46], [3.73, 6.12, 2.21], [8.31, 5.4, 3.17], [8.34, 6.28, 8.22], [8.03, 8.73, 4.36], [5.83, 0.12, 5.32], [8.87, 0.94, 2.93], [5.23, 2.47, 9.19], [0.75, 7.77, 5.04], [9.95, 2.35, 1.41], [4.11, 8.2, 8.85], [5.76, 4.16, 3.69], [5.75, 6.17, 10.2], [6.71, 3.03, 6.54], [10.25, 3.47, 4.51], [1.86, 10.04, 9.25], [2.17, 2.18, 4.76], [1.5, 1.7, 7.13], [9.22, 9.39, 8.45], [4.0, 6.45, 7.33], [1.91, 3.96, 2.22], [3.9, 0.34, 0.12], [2.82, 9.39, 6.53], [5.64, 8.46, 6.61], [1.82, 2.59, 9.87], [6.61, 5.88, 5.6], [6.34, 9.99, 9.3], [0.83, 6.82, 2.31], [8.1, 1.02, 7.23], [1.45, 5.14, 6.43], [6.11, 10.32, 2.2], [7.4, 8.32, 1.19], [10.16, 9.34, 0.81], [9.79, 3.62, 7.82]], "Zr": [[8.85, 5.12, 0.29], [2.6, 9.06, 3.04]]}}, "density": {"method": "The volume that VASP's r²SCAN+rVV10 gave after the learned potential's quench.", "known_error": "It was 4% from the measured density (root mean square) in 45 oxide glasses and dense films.", "g_per_cm3": 3.18}, "thermal_conductivity": {"method": "Calculated by the harmonic theory of Allen and Feldman, in r²SCAN+rVV10 without spin, by our plane-wave PAW DFT code. That relaxed the cell's atoms again at its volume, to 0.003 eV/Å, and found its force constants by perturbation theory, at 500 eV and Γ. They were interpolated to 4×4×4 wavevectors, with the long-ranged forces of the Born charges. A mode's diffusivity sums its couplings to the others by the heat flux, and we gave that sum's delta function a Gaussian's standard deviation of 1.8 meV, which is four spacings of the lower half of the modes. The modes have Bose–Einstein statistics, and the structure is frozen at every temperature. Anharmonicity, the long free paths of sound waves, any electrons' heat and a film's interfaces are left out.", "known_error": "It usually reads low, and it failed its check on films. For about 55 bulk oxide glasses at room temperature, it gave a median 0.8 of the measured value, and 0.65 to 1.1 for eight in ten. About a quarter of those were measured as diffusivities, which we multiplied by our own heat capacities. For 19 oxide and nitride films the median was 0.8 too, but that range was 0.5 to 1.6, and it predicted the changes between one laboratory's films no better than assuming none. In–Zn and In–Ga–Zn oxides read 0.45 to 0.75, and no oxide of Hf or Zr could be checked. Other temperatures are nearly unchecked, and the cold values can be much lower still, as Si₃N₄'s was at 100 K.", "cautions": ["Some of these results are doubtful; see the notes after them."], "at_300_k_w_per_m_k": 1.37, "along_x_y_and_z_at_300_k_w_per_m_k": [1.41, 1.38, 1.33], "by_temperature_w_per_m_k": {"100 K": 0.466, "150 K": 0.782, "200 K": 1.03, "250 K": 1.23, "300 K": 1.37, "400 K": 1.57, "500 K": 1.69, "600 K": 1.76}, "notes_on_the_results": {"cautions": ["In this cell, halving or doubling the Gaussian changes the value at 100 K by 11%."]}}, "dielectric_response": {"method": "Perturbation theory in r²SCAN+rVV10 by our DFT code, on a shifted 2×2×2 mesh, with the ions' part from the harmonic modes at Γ. One soft mode can dominate that part in a cell.", "known_error": "These weren't themselves checked against measurements. In 356 oxide cells both constants were a median 2% above those of a method in VASP, whose static constant erred by about 25% against measured oxides. That one was 1.6 to 1.8 times too high for five of nine films with much La or Zr, and only 0.4 to 0.6 of the four highest measured constants, those of Nb₂O₅, SrTa₂O₆, LaLuO₃ and a bismuth borate.", "electronic_dielectric_constant": 4.29, "static_dielectric_constant": 10.1, "mean_born_charges_e": {"N": -2.52, "O": -2.21, "Si": 3.35, "Zr": 4.44}}, "run_times": ["r²SCAN+rVV10 relaxation, perturbation theory with a field and Allen–Feldman sums in our DFT code (99 atoms): 306 s on 16 vCPUs (AMD EPYC)."]}